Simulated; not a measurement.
{"formula": "Mn2GeO4", "space_group": "Pbam", "property": "magnetic ground state among collinear orders", "method": {"name": "r²SCAN+U (U = 1.7 eV on Mn)", "program": "dft", "known_error": "On oxides and halides with a U in our tests, it told rightly whether a magnet has a net moment or is an antiferromagnet in 158 of 184, missed measured ordered moments by 0.3 μB on average, and gave an order to 10 of 11 that really have none. Its competing phases and elements may have used one too. Put on one zero, their energies agreed within 0.13 meV per atom in nine of ten, but about one magnetic run in fifty ended in another state."}, "notes": ["The moments are spins alone, and a site's is that within a sphere whose radius is about 0.4 of its atom's shortest bond.", "A label such as O1 counts that element's sites, in the structure's order.", "The measured crystal that matches it was made under high pressure, and may be only metastable at normal pressure.", "A real form can lie above another if it is made at high pressure or temperature. DFT can also misrank two forms, as r²SCAN puts rutile above anatase, and hcp Co above bcc.", "In our tests on oxides of divalent Mn or Ni, the gap in r²SCAN with a U was mostly too narrow, by up to 1.8 eV."], "caution": "Some of these results are doubtful; see the notes after them.", "structure": {"cell": {"a": 5.251, "b": 9.352, "c": 2.943}, "sites": [["Mn", "4g", 0.0609, 0.3235, 0], ["Ge", "2b", 0, 0, 0.5], ["O", "4g", 0.2302, 0.0431, 0], ["O", "4h", 0.1303, 0.8139, 0.5]], "relaxed_in": "r²SCAN+U (U = 1.7 eV on Mn)", "starting_structure": "a measured one from the Crystallography Open Database"}, "values": {"magnetic_order": "antiferromagnetic", "kind_of_order_is_decided_in_this_method": true, "net_moment_μB_per_formula_unit": 0.0, "site_moments_μB": {"Mn": [4.19, -4.19], "O1": [0.04, -0.04]}, "list_of_orders": [{"order": "the ground state's order (spins opposed in all of the Mn–Mn pairs at 2.97 Å, none at 3.34 Å and none at 4.20 Å)", "energy_meV_per_magnetic_atom": -72}, {"order": "spins opposed in half of the Mn–Mn pairs at 2.97 Å, all at 3.34 Å and all at 4.20 Å", "energy_meV_per_magnetic_atom": -71}, {"order": "spins opposed in 3/4 of the Mn–Mn pairs at 2.97 Å, none at 3.34 Å and half at 4.20 Å", "energy_meV_per_magnetic_atom": -71}, {"order": "spins opposed in half of the Mn–Mn pairs at 2.97 Å, none at 3.34 Å and all at 4.20 Å", "energy_meV_per_magnetic_atom": -71}, {"order": "parallel spins", "energy_meV_per_magnetic_atom": 0}]}, "ground_state": {"method": "r²SCAN+U", "program": "dft", "energy_above_hull_meV_per_atom": 17}, "notes_on_the_results": {"notes": ["By their coarse meshes of k-points, the list's energies can be several meV off.", "The crystal lies 17 meV per atom above another structure of this formula, a measured one (COD 9000261) in space group Imma.", "Spins are opposed in all of the Mn–Mn pairs at 2.94 Å and in all at 2.96 Å. The pairs that O bridges at over 140° are Mn–O–Mn at 4.18 Å (144°), all parallel.", "This is the lowest state found from 13 collinear starts. The list's distances and energies, per Mn, are from rougher runs with fewer k-points, on the structure relaxed from parallel spins. With the two compared states relaxed and with the full k-points, this state lies 75 meV per Mn below parallel spins. In rougher runs, whose k-points may differ, another magnetic order has nearly the lowest one's energy, and a gap in r²SCAN+U that is about 0.7 eV wider. The list leaves out further states, from −69 up."]}}